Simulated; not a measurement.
{"step": "Ru(EtCp)2* → Ru(EtCp)* + (EtCp)*", "covered_by": "C2H5*, 7 in the cell, or 4.3 a nm²", "abbreviations": {"EtCp": "ethylcyclopentadienyl, C7H9"}, "face": "RuAl(100)", "about": "Part of a network of reactions for the thermal atomic layer deposition of RuAl on itself. The slab was cut from the crystal at rev-vdW-DF2's lattice (a = 2.993 Å), and is 8.8 Å thick, with its lowest 57% of atoms held and Al outermost. In rev-vdW-DF2 it had the lowest surface energy of 8 endings of 5 low-index faces that aren't polar, each in its smallest cell, at chemical potentials midway between those of the film's equilibria with its two neighbouring solids. In rev-vdW-DF2's tests of this slab with Cl, CO and an adatom, a finer k-mesh than the energies' moved an energy of adsorption by up to 0.02 eV (0.9%), a wider cell (where the site was the same) by 0.02 eV (0.9%), and more held layers by 0.02 eV (1.2%), where the percentages are of those energies' mean size.", "method": "Plane-wave PAW DFT in our DFT code. rev-vdW-DF2 made the structures and vibrations, from starts that learned potentials proposed, and r²SCAN+rVV10, optB88-vdW and RPBE are single points on those structures. optB88-vdW is close kin to rev-vdW-DF2, so their agreement shows little. RPBE has no dispersion, so it binds large fragments too weakly, to the slab and to each other. A star marks what is adsorbed. Energies are electronic, with no zero-point energy unless they say so. PET-MAD ran with D3 dispersion. The slab is Al72Ru54, with its lowest 72 atoms held, in a cell of 1.61 nm² by 30 Å, with a dipole correction. Its k-mesh is 2×2 shifted for structures and 3×3 for energies, which are extrapolated from a Gaussian smearing of 0.2 eV. Each energy had a search for lower electronic states. rev-vdW-DF2's also tested for a magnet, and the other methods have spin only where it found one. In a bond or a structure the slab's atoms are marked (s) and the layer's (l), and z is from the slab's highest atom under the layer alone. Atoms count as bonded within 1.22 times the sum of their covalent radii plus 0.1 Å, and hollows of different stacking aren't told apart. Wavenumbers are with the slab held still, so by the reduced mass the stretch of a bond to one of its atoms is too low, by up to about half where that atom is much the lighter. The layer is held still too, so the stretch of a heavy atom's bond to one of its light atoms can be several times too low. The layer's copies are spectators, and whatever the equation names is added to them. Every structure has that same count, which stay whole on the slab but are arranged anew, and its energy is taken against the layer alone, as its own search arranged it, which needn't be the lowest way. What is added can squeeze the spectators into the rest of a small cell, which can cost more than on a wide face at this coverage. Only a metal atom that is added, bare or in a complex, may bond to spectators, and not if one of its ligands is their like. Any other bond to one counts as another species, and so as another step. Whether such a layer would form, or last at a process's temperature, isn't tested here. Each reactant and product is at its lowest found, in a cell of its own with the whole layer. But Ru(EtCp)2* was sought by landing the free molecule, so a lower form may lie behind a barrier. A path may pass through such a form, and the values still count from the given one.", "the_layer_alone_in_rev-vdW-DF2": {"copies_by_their_bonds": {"C to 1 Al": 7}}, "search": "The learned potential PET-MAD began 64 scans, and refined the lowest. DFT tried 2 of its lowest paths, and a lower one may exist. Moves between sites, of the spectators too, are taken to be faster than the step.", "known_errors": ["Against 15 barriers of small molecules on Ru, Rh, Ir and NiAl, derived from measurements (three are those of functionals that match molecular beams, one of them RPBE), the mean absolute error was 0.41 eV (46% of the mean size) in rev-vdW-DF2, 0.50 (55%) in r²SCAN+rVV10, 0.35 (39%) in optB88-vdW and 0.16 (18%) in RPBE. On average rev-vdW-DF2 put the 7 from the gas 0.56 eV (77%) too low, the 5 splittings on the surface 0.29 eV (31%) too low and the 3 recombinations 0.28 eV (22%) too high. In rev-vdW-DF2, 29 differences between them of over 0.2 eV (0.87 on average) were 58% off, and 86% had the right sign. So rev-vdW-DF2 missed our pass mark (0.2 eV and 25%, with differences under 50% off and 85% right in sign). RPBE met it. Trends between faces are barely tested. No measured case had a halogen, a precursor or a large ligand, or was on Mo or a silicide.", "In all 26 whole reactions that were checked against tabulated enthalpies (of metal halides, carbonyls and RuO₄), all four methods put the way from the gaseous precursor to the film too far uphill, by a mean 1.6 to 1.9 eV a molecule (47% to 57% of the mean size). Their spread doesn't show this error, and how it's shared among the steps is unknown.", "That check is of clean faces. Among spectators only two values were checked, water's binding among O on Ru and CO's barrier to burning among O on Rh (with 0.44 of a layer, against the measured 0.5), and the mean absolute error was 0.18 eV (20% of the mean size) in rev-vdW-DF2, 0.33 (37%) in r²SCAN+rVV10, 0.18 (21%) in optB88-vdW and 0.27 (30%) in RPBE. These are too few for a pass.", "A lower arrangement may exist. A fragment that is no step's reactant has seldom had such a start.", "Of 161 random states and tops on covered faces, a search twice as long from another seed found one lower by over 0.1 eV for 29 (18%), by 1.12 eV at most, and only a higher one for 25. It found one for 1 of the 2 that had none.", "In 14 random cases with no spin in the narrower cells, VASP's r²SCAN+rVV10 gave the saddles' heights over their two ends within 0.008 eV of this program's on average (1.0% of their mean size), and 0.04 eV at worst."], "outcome": "The top is a saddle that was converged on DFT's forces, with a negative curvature along its mode. DFT relaxations from its two sides gave the structures before and after it. Those could stop at 0.05 eV/Å, so either may be a shelf and no true minimum. It's the highest point of a path of several stages, not all of which DFT followed.", "top_above_the_reactants_eV": {"covered": {"rev-vdW-DF2": 2.66, "r²SCAN+rVV10": 2.64, "optB88-vdW": 2.63, "RPBE": 2.96, "range": "0.33 eV, 12% of their mean size (0.03 eV without RPBE)"}}, "top_above_the_free_molecule_eV": {"covered": {"rev-vdW-DF2": 2.06, "r²SCAN+rVV10": 1.9, "optB88-vdW": 1.74, "RPBE": 4.51, "range": "2.77 eV, 109% of their mean size (0.32 eV without RPBE)", "signs": "agree"}}, "rates": {"about": "By transition-state theory, at kT/h over the highest in free energy of the top and the two sides, with no tunnelling, diffusion or count of equivalent paths. Where two fragments meet, a constant is per site, and is to be multiplied by both coverages. The adsorbate's atoms vibrate harmonically on a rigid slab, with imaginary modes and those under 50 cm⁻¹ raised to that, which understates the entropy of what is loosely bound. They leave out the layer's own vibrations and the entropy of its arrangements. The products apart have no energy here, so no rise to them is counted.", "°C": [200, 300, 400], "forward": {"rev-vdW-DF2_zero_point_change_to_the_top_eV": -0.06, "rev-vdW-DF2_prefactor_over_the_top_at_300_°C_per_s": "3.1e+12", "log10_rate_constant_per_s": {"rev-vdW-DF2": [-15.2, -10.3, -6.9], "r²SCAN+rVV10": [-15.0, -10.1, -6.7], "optB88-vdW": [-14.9, -10.0, -6.6], "RPBE": [-18.4, -13.0, -9.1], "range": [3.5, 3.0, 2.5], "range_without_RPBE": [0.3, 0.3, 0.3]}}, "from_the_gas": {"about": "Of an ideal gas that is trapped at every collision, and then either leaves or takes this step, on 15 sites a nm². It assumes a free way to where the path begins, which may be a ready hole in the layer, so the real chance may be orders of magnitude lower.", "collisions_per_site_and_s_at_10_Pa": [4800.0, 4300.0, 4000.0], "log10_chance_per_collision_if_the_way_in_is_free": {"rev-vdW-DF2": [-27.6, -23.6, -20.8], "r²SCAN+rVV10": [-25.9, -22.3, -19.6], "optB88-vdW": [-24.2, -20.9, -18.4], "RPBE": [-53.7, -45.1, -39.1], "range": [29.5, 24.2, 20.7], "range_without_RPBE": [3.4, 2.7, 2.4]}}}, "in_rev-vdW-DF2": {"apart": {"Ru(EtCp)2*": "no bond to the slab"}, "along_the_path": {"before": {"eV_against_the_top_on_the_structures_mesh": -0.66, "parting_Ru1–C30_Å": 2.39, "bonded": "C to 1 Al; Ru to a spectator's H"}, "top": {"eV_against_the_top_on_the_structures_mesh": 0.0, "parting_Ru1–C30_Å": 3.14, "bonded": "C to 1 Al; Ru to a spectator's H; Ru to a spectator's C"}, "after": {"eV_against_the_top_on_the_structures_mesh": -0.03, "parting_Ru1–C30_Å": 3.55, "bonded": "C to 1 Al; Ru to a spectator's C; Ru to a spectator's H"}}, "at_the_top": {"bonds_to_the_slab_Å": {"C30–Al(s)": [2.24]}, "own_bonds_Å": {"C2–C6": 1.53, "Ru1–C9": 2.13, "C6–C9": 1.5, "Ru1–C10": 2.12, "C9–C10": 1.45, "Ru1–C12": 2.12, "C10–C12": 1.44, "Ru1–C14": 2.13, "C12–C14": 1.44, "Ru1–C16": 2.13, "C9–C16": 1.45, "C14–C16": 1.43, "C18–C22": 1.53, "C22–C25": 1.5, "C25–C26": 1.44, "C26–C28": 1.4, "C28–C30": 1.44, "C25–C32": 1.39, "C30–C32": 1.45}, "bader_charge_e": -0.27, "bader_charges_e": {"Ru1": 0.56, "C2": 0.03, "C6": 0.07, "C9": -0.07, "C10": -0.09, "C12": -0.09, "C14": -0.1, "C16": -0.08, "C18": 0.03, "C22": 0.04, "C25": -0.06, "C26": -0.17, "C28": -0.15, "C30": -0.42, "C32": -0.13}, "work_function_eV": {"the_layer_alone": 4.21, "with_it": 3.29}, "wavenumbers_cm-1": "37 46 59 59 76 88 89 95 104 113 125 135 143 176 213 221 224 243 270 334 364 407 409 430 449 539 558 567 595 610 629 649 727 766 769 785 795 817 819 826 847 851 872 877 896 962 964 990 1005 1024 1026 1033 1038 1042 1046 1060 1061 1184 1196 1210 1212 1245 1250 1288 1301 1320 1335 1350 1355 1359 1366 1374 1401 1419 1424 1438 1442 1449 1450 1454 1496 2824 2904 2937 2948 2956 2977 2997 3000 3011 3019 3021 3085 3111 3119 3127 3131 3139 3156", "to_the_nearest_spectators_Å": ["Ru1–H(l) 1.88", "Ru1–C(l) 2.49", "H29–H(l) 1.89", "H23–H(l) 1.95"], "structure_Å": "Ru1 0.00 0.00 4.23; C2 -2.85 -2.30 5.58; H3 -3.10 -1.59 4.78; H4 -3.15 -1.85 6.54; H5 -3.47 -3.20 5.43; C6 -1.37 -2.66 5.57; H7 -1.12 -3.23 4.65; H8 -1.15 -3.35 6.41; C9 -0.43 -1.50 5.68; C10 -0.73 -0.18 6.21; H11 -1.70 0.17 6.55; C12 0.48 0.60 6.20; H13 0.57 1.64 6.52; C14 1.54 -0.23 5.69; H15 2.58 0.07 5.54; C16 0.98 -1.51 5.37; H17 1.51 -2.34 4.91; C18 1.39 -5.71 4.42; H19 1.00 -5.03 5.19; H20 2.48 -5.70 4.47; H21 1.05 -6.73 4.66; C22 0.88 -5.29 3.03; H23 -0.22 -5.30 3.03; H24 1.18 -6.08 2.30; C25 1.36 -3.94 2.60; C26 2.74 -3.55 2.48; H27 3.60 -4.18 2.70; C28 2.79 -2.18 2.19; H29 3.69 -1.57 2.14; C30 1.45 -1.70 2.02; H31 1.20 -0.64 2.16; C32 0.58 -2.82 2.33; H33 -0.51 -2.78 2.42; Al(s) 1.40 -1.32 -0.19; H(l) -1.76 0.10 3.58; C(l) -1.72 -0.13 2.43; H(l) 5.23 -0.55 2.53; H(l) -1.81 -6.10 2.23"}}, "notes": ["In RPBE the reactant lies above the free molecule at this structure, so barriers and rates from that state mean little there."], "doubts": ["Some of these results are doubtful; see the notes after them."], "notes_on_the_results": {"doubts": ["On a rigid slab the saddle has no imaginary mode, so its lowest one is left out of the rates."]}, "run_times": ["a search for a fragment's layers with the learned potential PET-MAD (252 atoms): 12,454 s on 16 vCPUs (Intel Xeon).", "anneals by molecular dynamics, and relaxations with a learned potential, and not DFT (175 atoms): 81 s on one shared H100.", "relaxations with a learned potential, and not DFT (175 atoms): 2 s on one shared H100.", "rev-vdW-DF2 relaxation of a slab in our DFT code, 4 runs (175 atoms): 168 to 831 s each on 16 vCPUs (AMD EPYC, Intel Xeon).", "rev-vdW-DF2 single point on a slab in our DFT code, with a search for lower electronic states, 3 runs (175 atoms): 78 to 1,079 s each on 16 vCPUs (AMD EPYC, Intel Xeon).", "a search for a fragment's poses with the learned potential PET-MAD (159 atoms): 1,028 s on 16 vCPUs (AMD EPYC).", "a search for a step's saddles with the learned potential PET-MAD, 2 runs (159 to 208 atoms): 8,593 to 12,234 s each on 16 vCPUs (AMD EPYC, Intel Xeon).", "a search for a fragment's poses among spectators with the learned potential PET-MAD (208 atoms): 1,290 s on 16 vCPUs (AMD EPYC).", "rev-vdW-DF2 search for a saddle and its ends in our DFT code, with the learned potential PET-MAD choosing the steps (208 atoms): 1,961 s on 16 vCPUs (AMD EPYC).", "r²SCAN+rVV10 single point on a slab in our DFT code, with a search for lower electronic states (175 atoms): 404 s on 16 vCPUs (Intel Xeon).", "optB88-vdW single point on a slab in our DFT code, with a search for lower electronic states (175 atoms): 159 s on 16 vCPUs (AMD EPYC).", "RPBE single point on a slab in our DFT code, with a search for lower electronic states (175 atoms): 93 s on 16 vCPUs (AMD EPYC).", "rev-vdW-DF2 single point on a slab in our DFT code, with a search for lower electronic states (208 atoms): 634 s on 32 vCPUs (Intel Xeon).", "r²SCAN+rVV10 single point on a slab in our DFT code, with a search for lower electronic states (208 atoms): 291 s on 32 vCPUs (AMD EPYC).", "optB88-vdW single point on a slab in our DFT code, with a search for lower electronic states (208 atoms): 69 s on 32 vCPUs (AMD EPYC).", "RPBE single point on a slab in our DFT code, with a search for lower electronic states (208 atoms): 56 s on 32 vCPUs (AMD EPYC).", "rev-vdW-DF2 force constants of an adsorbate by finite differences in our DFT code, 6 runs (208 atoms): 1,031 to 2,034 s each on 16 vCPUs (AMD EPYC, Intel Xeon)."]}